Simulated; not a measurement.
{"formula": "Sc6Ag5Ga", "space_group": "Cmmm", "property": "orbital make-up of the electronic states", "method": {"name": "r²SCAN, with Löwdin's projections of the states", "program": "our DFT code", "known_error": "In our tests on 61 crystals, our DFT code and VASP agreed within 0.05 eV on a centre and 1 point on a share nine times in ten, but another choice of orbitals often changes a share by 10 to 60% of itself, and typically moves a centre by 0.1 eV, or by 0.3 for an early metal's d and 0.7 for a metal's p."}, "notes": ["Our DFT code projects the states on free atoms' orbitals, made orthogonal by Löwdin's method, and our own script averages over energy, so counts and shares are approximate.", "A shell's centre is the mean energy of the middle 80% of its filled states, over all its element's atoms, and its marks are the means around their 10% and 90% points. Its count includes its share of the bonds, so a formally empty shell has one too.", "Energies are from the Fermi level, and states are counted down to −12 eV, or −17 for Sc 3d, Ga 4s and Ga 4p. A shell may have gaps between its marks, so its centre is a mean and needn't be a level. Weight in a distant band can pull a mark far out, and the centre too.", "Densities of states are of both spins, and are converged to about 5%, except beside narrow peaks and in dips. Those at the Fermi level are averaged over about 0.1 eV, so beside a steep edge they take in its tail.", "The rest of the states lies in shells that aren't named, such as most elements' outer s, or in no orbital, as between the atoms. Most metals' empty p shells aren't projected on, so their neighbours' counts and shares take in part of that weight.", "The d shell of Sc is wide enough to take in part of the neighbours' states, so its weight in the filled states and at the Fermi level can be too high."], "values": {"filled_shells": {"Sc 3d": {"electrons_per_atom": 1.8, "centre_eV": -1.8, "lower_mark_eV": -5.4, "upper_mark_eV": -0.2}, "Ag 4d": {"electrons_per_atom": 9.7, "centre_eV": -5.36, "lower_mark_eV": -5.8, "upper_mark_eV": -4.7}, "Ga 4s": {"electrons_per_atom": 1.3, "centre_eV": -6.46, "lower_mark_eV": -7.6, "upper_mark_eV": -3.3}, "Ga 4p": {"electrons_per_atom": 3.0, "centre_eV": -2.16, "lower_mark_eV": -5.0, "upper_mark_eV": -0.5}}, "states_at_the_fermi_level_per_eV_per_atom": 0.66, "mean_states_per_eV_per_atom_in_ranges_from_the_fermi_level": {"−1.5 to 0 eV": 0.59, "−0.3 to 0 eV": 0.61, "0 to 0.3 eV": 0.75, "0 to 1.5 eV": 1.09}, "shares_at_the_fermi_level_percent": {"Sc 3d": 67, "Ga 4p": 5, "Ag 4d": 4, "the rest": 23}, "states_at_the_fermi_level_per_eV_per_atom_of_its_element": {"Sc 3d": 0.9, "Ag 4d": 0.068, "Ga 4s": 0.018, "Ga 4p": 0.4}}, "structure": {"cell": {"a": 4.812, "b": 14.45, "c": 6.818}, "sites": [["Sc", "4k", 0, 0, 0.2531], ["Sc", "8n", 0, 0.3348, 0.2509], ["Ag", "2b", 0.5, 0, 0], ["Ag", "4i", 0, 0.1674, 0], ["Ag", "4j", 0, 0.1678, 0.5], ["Ga", "2c", 0.5, 0, 0.5]], "relaxed_in": "r²SCAN", "starting_structure": "a calculated one from the Alexandria database"}, "ground_state": {"method": "r²SCAN", "program": "our DFT code", "energy_above_hull_meV_per_atom": 5, "magnetic_order": "none"}, "notes_on_the_results": {"notes": ["Within 1.5 eV of the Fermi level the density of states, per eV and atom and averaged over about 0.1 eV, is highest (1.82) at +0.50 eV. It stays above half of that from +0.23 to +0.62 eV. Within 1.5 eV of the Fermi level it is lowest (0.30) at +0.75 eV."]}, "run_times": {"this_property": ["Our DFT code, r²SCAN single point with density of states (12 atoms, 320 k-points, 2,250-point k-mesh for the density of states): 48 s on 16 vCPUs (AMD EPYC)."]}}